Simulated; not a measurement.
{"formula": "HfTi3Al2", "space_group": "P-3m1", "property": "electric field gradients and quadrupole couplings", "method": {"name": "r²SCAN", "program": "dft", "known_error": "In our tests on 74 crystals, 83 quadrupole couplings of various elements lay typically 10% from the measured ones, and within 25% four times in five, though small ones can be far off."}, "notes": ["The gradients are for atoms at rest. Vzz is the tensor's principal value of largest size. A coupling is the size of eQVzz/h, for the isotope's tabulated quadrupole moment Q (Stone, IAEA, INDC(NDS)-0833, 2021). A site's number counts its element's sites in the structure's order.", "Spin–orbit coupling is left out, which can move the gradients at and beside Hf. In our tests it moved some heavy elements' by next to nothing, and Bi's in Bi₂Se₃ by over half."], "caution": "Some of these results are doubtful; see the notes after them.", "structure": {"cell": {"a": 4.599, "c": 5.66}, "sites": [["Hf", "1a", 0, 0, 0], ["Ti", "1b", 0, 0, 0.5], ["Ti", "2d", "1/3", "2/3", 0.2584], ["Al", "2d", "1/3", "2/3", 0.7489]], "relaxed_in": "r²SCAN", "starting_structure": "a calculated one from the Alexandria database"}, "values": {"sites": {"Hf": {"Vzz_1e21_V_per_m2": -3.25, "asymmetry": 0.0, "isotope": "177Hf", "quadrupole_coupling_size_MHz": 265, "highest_NQR_line_MHz": 56.7}, "Ti1": {"Vzz_1e21_V_per_m2": -0.03}, "Ti2": {"Vzz_1e21_V_per_m2": 3.37, "asymmetry": 0.0, "isotope": "49Ti", "quadrupole_coupling_size_MHz": 20.2, "highest_NQR_line_MHz": 4.32}, "Al": {"Vzz_1e21_V_per_m2": 1.0, "asymmetry": 0.0, "Vzz_axis": "along c (towards a neighbouring Ti)", "isotope": "27Al", "quadrupole_coupling_size_MHz": 3.54, "highest_NQR_line_MHz": 1.06}}}, "ground_state": {"method": "r²SCAN", "program": "dft", "energy_above_hull_meV_per_atom": 31, "magnetic_order": "none"}, "notes_on_the_results": {"notes": ["By Löwdin's projections, Al's p orbital along the axis of Vzz holds 0.86 electrons, and the two across it 0.92 each on average. These counts move charge from anions to cations, so they compare only between sites with like neighbours, and to about 0.03 electron. In our tests an imbalance of under 0.2 electron followed the gradient poorly.", "At Hf, Ti1 and Ti2, a coarser mesh of k-points may change the gradient by up to a quarter, or by 0.04 × 10²¹ V/m² where it is small.", "At Ti1 the asymmetry comes out as 0.00, and 49Ti's coupling and highest NQR line as 0.2 and 0.043 MHz. Only Vzz is given as a value, and it shows only that the gradient is near zero, since in a metal so small a one may be mostly the k-mesh's noise."]}, "run_times": {"this_property": ["r²SCAN single point with electric field gradients (6 atoms, 3,888 k-points): 11 s on 16 vCPUs (AMD EPYC).", "r²SCAN single point with electric field gradients (6 atoms, 2,112 k-points): 29 s on 4 vCPUs (AMD EPYC).", "r²SCAN single point (6 atoms, 972 k-points): 16 s on 4 vCPUs (AMD EPYC).", "Together these used 5.9 vCPU-minutes."]}}